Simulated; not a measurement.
{"film": "Ir", "face": "Ir(111)", "precursor": "IrH(CO)4", "co_reactants": ["HCHO"], "about": "A calculated cycle of thermal atomic layer deposition (ALD), in growth on one face of the film itself, so it says nothing of nucleation on another material. Its values are calculated, and use a measurement only where they say so. The precursor and the process may never have been tried, and volatility wasn't calculated. * marks an adsorbed species, (g) a gas and (s) a solid. Formulas show which atoms are joined, and no multiple bonds.", "caveat": "In rev-vdW-DF2's tests of this slab with Cl, CO and an adatom, a finer k-mesh than the energies' moved an energy of adsorption by up to 0.02 eV (1.0%), a wider cell (where the site was the same) by 0.05 eV (2.3%), and more held layers by 0.06 eV (2.9%), where the percentages are of those energies' mean size.", "series": ["Thermal ALD on Ir(111) with HCHO, in which the metal's precursor changes", "Thermal ALD on Ir(111) from IrH(CO)4, in which the co-reactant changes", "Thermal ALD from IrH(CO)4 and HCHO, in which the film or its face changes"], "conditions": "IrH(CO)4 at 10 Pa for 2 s, then HCHO at 100 Pa for 10 s, each followed by 5 s in vacuum.", "method": {"slab": "The slab was cut from the crystal at rev-vdW-DF2's lattice (a = 3.859 Å), and is 11.1 Å thick, with its lowest 67% of atoms held.", "dft": "Plane-wave PAW DFT in our DFT code. Each adsorbed fragment and each step was calculated alone on a slab about 11 to 14 Å wide. Learned potentials proposed poses and paths, and rev-vdW-DF2 gave the structures and the adsorbates' harmonic vibrations. r²SCAN+rVV10, optB88-vdW and RPBE are single points on those. optB88-vdW is close kin to rev-vdW-DF2, so their agreement shows little. RPBE has no dispersion, and can leave a molecule unbound on those structures, which acts as a false barrier to its landing, so its kinetics means little for bulky precursors.", "network": "The steps were listed by rule: the loss of each ligand, the scissions of small fragments, chosen transfers of H and of ligands, and the ways to volatile products. A step outside that list may be faster. A metal complex or silane that any of our cycles doses is taken only in the pose in which it lands, even where a step makes it on the face. Some have a form that is lower by 0.2 to about 2 eV, so such a step can be far too slow. No step here joins C* to C2*, which can matter. ", "rates": "Harmonic transition-state theory, on the adsorbates' own modes less a saddle's lowest, with those under 50 cm⁻¹ raised to that, and ideal gases with their full entropy. There's no tunnelling, and equivalent paths count once. Diffusion and a molecule's landing in its adsorbed state are assumed to have no barrier. An atom joins or leaves a solid, with no barrier, as a bare adatom. On a flat face a lone one usually lies well above the solid, so the last ligand may leave more easily at a real step or island. A metal atom can also do so with one of the face's O, as at a kink, and in a further run with one halogen. Either can give etching, which may or may not be real. Where DFT's layers of a compound film's own elements, or of Al or Zn, gather into islands, atoms also pass straight between those and the solids, which can speed etching as well as growth, though a step's values are a lone adatom's. Other atoms first have to leave theirs.", "simulation": "Our own mean-field rate equations, with 15 sites a nm² and nothing fitted to measurements, ran from the clean face for up to 100 cycles. Residues can go on building up for thousands, so even a growth that isn't marked as still changing may later fall, or stop. By-products never return, one with a metal, Si or B but no C or H leaves no faster than its vapour pressure in that functional allows (where it isn't also a reactant, and the calculated solids and 100 Pa of O2 can make it up; RPBE's is often many powers of ten above the others', and can give false etching), and the face keeps its structure. In a cycle, residues stay on top and block the face, and a solid that their chemical potentials favour is only noted. The precursor was also run by itself, on the steps that all its cycles on this face share, and once more with its metal's carbides, nitrides, oxides and phosphides free to grow and one atomic layer of the film within reach. Any carbon of its own can also become graphite, with no barrier, in a third such run, and in no other. In those three its own O, and its N except on a nitride, are crowded as its other fragments are. No other solid has a surface of its own, so the model can miss the growth of an oxide that ends a real window. The cycles ended sooner only where they repeated exactly, or were very slow to integrate. Any others are marked as still changing if their deposit varied by over 5% plus 0.005 atoms a nm² in the last 30, unless they swing. A swing's mean can depend on the time steps. Bare foreign adatoms that are under 1e-20 a site name no solid, unless the face also holds islands of them, or bare carbon chains.", "crowding": "A fragment's binding weakens as in DFT's layers of it, or of one with the same two or more atoms other than H, and steeply beyond the densest, which a small cell can make too sharp for a large ligand. Any other, and NH3, is raised by the layer's spreading pressure times its van der Waals footprint, and if it's volatile by at most its binding. Any attraction in DFT's layers is left out, unless single atoms gather into islands. A gas with a calculated vapour pressure counts as volatile above 1e-4 Pa, a sharp switch that can itself start or stop the growth. Only this cycle's own layers lend their curves, so another cycle on this face may crowd the same fragment differently. A molecule that may lie on top of the layer takes almost no room, so one that evaporates slowly can pile up past a layer. A metal complex's saddle is raised as its reactants are, and any other by the mean of its two sides. There are no hydrogen bonds between unlike species, so NH3 and H2O are hindered too much. In 5678 of our rev-vdW-DF2 calculations of a fragment or a saddle in a layer of another, made after this rule was chosen, the mean rise was 0.52 eV, and 0.80 eV by this rule, whose mean error was 0.50 eV (77% of the rises' mean size). 40% of those layers were of O, CO, Cl or F, and 75% on pure metals. A full layer can jam, since a step's products need their whole size in it, which can give a false lack of growth. Growth can be very sensitive to those sizes: making one residue 7% smaller cut one cycle's a hundredfold, and giving fragments that differ only in H their own sizes, in place of one, moved some onsets by over 200 K, in several functionals alike. The model also assumes that H crowds only H, that bare metal atoms crowd only each other, that a co-reactant's own O, N, halogen, Si, B, Al or Zn species crowd only each other (but for O beside a halide or oxide precursor), and that all the rest crowd each other. In DFT's layers those groups do crowd each other. The assumption stands in for a real layer's defects and for reactions on top of it, so the groups' amounts can add up to more than a real face holds. One further run has a single group."}, "checks_against_measurements": ["This model missed our pass mark against published processes (70% of each outcome right, and temperatures within 50 K, better than guessing their median and 75% in order). So did an earlier version, whose cases guided its changes. It ran at its own doses, on flat faces, and is fitted to no case, but wasn't built blind to any. Growth counted, self-limited or not, at any temperature that the paper tried, unless one foreign solid stayed favoured. The figures are rev-vdW-DF2's. Its new cases are too few for a pass. Of 6 processes that grew the metal, it grew it in 3, but all of those are just old cases with one more dose. In 6 that grew an oxide or a nitride, it grew no metal, but nothing else either. For 7 precursors, its temperatures of decomposition were a mean 219 K from the published ones (42% of the absolute temperature; +162 K with its sign), or 120 K (23%; +40 K) if their carbon can become graphite, against 85 K for guessing their median. Many of the published ones are only upper bounds, and one is disputed. On the old cases, which are no test of the changes, it grew the metal in 19 of the 24 that did (RPBE in 4, and rev-vdW-DF2 in 2 if every adsorbate crowds every other), and wrongly in 3 of the 11 that didn't. It was off by 78 K (16%; +58 K) in 18 lowest reported temperatures of growth, against 47 K for guessing, and by 267 K (50%; +255 K) in 8 of decomposition, or 126 K (24%; +37 K) with graphite, against 86 K. Temperatures outside 50 to 650 °C count as those ends, and without graphite 9 of the 15 precursors didn't decompose below 650 °C. Most of the processes that grew the metal burn the ligands of Ru, Rh or Ir, and none confirms the model's growth from a chloride, or of a silicide or an aluminide.", "Against the tabulated enthalpies of 26 whole reactions of 12 precursors (halides, carbonyls and RuO₄), for each molecule of precursor, the mean absolute error was 1.57 eV (47% of the mean size) in rev-vdW-DF2, 1.59 (47%) in r²SCAN+rVV10, 1.94 (57%) in optB88-vdW and 1.76 (52%) in RPBE. Every one was too far uphill in every method, so the methods' spread doesn't show this error. VASP repeated three of them in all but RPBE, and was a further 0.05 to 0.36 eV uphill (2% to 13% of the error). In rev-vdW-DF2, 93 differences between them of over 0.3 eV (5.1 on average) were 15% off, and 95% had the right sign. So rev-vdW-DF2 missed our pass mark (0.5 eV and 15%). For 3 that burn two precursors' ligands, the mean absolute error was 5.53 eV (8.9% of the mean size) in rev-vdW-DF2, 4.46 (7.1%) in r²SCAN+rVV10, 5.67 (9.1%) in optB88-vdW and 4.88 (7.8%) in RPBE. So rev-vdW-DF2 missed our pass mark (the same).", "Against 15 barriers of small molecules on Ru, Rh, Ir and NiAl, derived from measurements (three are those of functionals that match molecular beams, one of them RPBE), the mean absolute error was 0.41 eV (46% of the mean size) in rev-vdW-DF2, 0.50 (55%) in r²SCAN+rVV10, 0.35 (39%) in optB88-vdW and 0.16 (18%) in RPBE. On average rev-vdW-DF2 put the 7 from the gas 0.56 eV (77%) too low, the 5 splittings on the surface 0.29 eV (31%) too low and the 3 recombinations 0.28 eV (22%) too high. In rev-vdW-DF2, 29 differences between them of over 0.2 eV (0.87 on average) were 58% off, and 86% had the right sign. So rev-vdW-DF2 missed our pass mark (0.2 eV and 25%, with differences under 50% off and 85% right in sign). RPBE met it. Trends between faces are barely tested. No measured case had a halogen, a precursor or a large ligand, or was on Mo or a silicide.", "Against 9 binding energies of H, O and small molecules on Ru, Rh and Ir, derived from measurements, the mean absolute error was 0.33 eV (29% of the mean size) in rev-vdW-DF2, 0.49 (43%) in r²SCAN+rVV10, 0.33 (29%) in optB88-vdW and 0.29 (25%) in RPBE. In rev-vdW-DF2, all of them were too strong. RPBE's error is mostly that of NH₃ and two alkanes, which it binds too weakly or not at all. In rev-vdW-DF2, 7 differences between them of over 0.2 eV (0.61 on average) were 25% off, and 100% had the right sign. So rev-vdW-DF2 missed our pass mark (0.2 eV and 25%, with differences under 50% off and 85% right in sign). Trends between faces are barely tested. No measured case had a halogen, a precursor or a large ligand, or was on Mo or a compound."], "this_network": {"fragments": 42, "steps": {"with a saddle": 64, "with no saddle on their lowest proposed path": 2, "with an estimated top": 2, "dropped, since a fragment of theirs falls apart by itself": 1}, "layers": 10}, "how_steps_are_given": "Each functional's list is the reaction energy and the barrier (electronic, in eV), and log10 of the rate constant per second at 200, 300 and 400 °C. All are for the bare face, and count from reactants that lie apart, so crowding changes them. A rate is the constant times each reactant's coverage, and a landing's is for one site at its dose's pressure. The bonds and the prefactor are rev-vdW-DF2's, and the prefactor goes with the electronic barrier at 300 °C. The lists of fastest steps rank only scissions, chosen transfers and desorption, and not additions or most other reverse steps, which may be faster.", "cycle": {"simulation": "rev-vdW-DF2's at 75 °C", "outcome": "unlimited growth, with solid C favoured", "its last cycle's balance for each Ir atom, to two figures, without traces but with side reactions, which an endless supply of gas can make huge": "IrH(CO)4(g) + 64 HCHO(g) → Ir(s) + 68 CO(g) + 64 H2(g)", "route": "One closed route along that cycle's net flows, for one unit of Ir. Others run beside it, so its net reaction needn't be the balance. On balance this route takes up no HCHO.", "net": {"reaction": "IrH(CO)4(g) → Ir(s) + 4 CO(g) + 1/2 H2(g)", "electronic energy, and free energy at 200, 300 and 400 °C with each gas at 1 bar, in eV": {"rev-vdW-DF2": [2.59, 0.12, -0.35, -0.81], "r²SCAN+rVV10": [2.79, 0.32, -0.15, -0.61], "optB88-vdW": [2.49, 0.02, -0.45, -0.91], "RPBE": [2.6, 0.12, -0.34, -0.81]}, "agreement": "The functionals agree on the sign at 300 °C, where they differ by up to 0.30 eV, or 93% of its mean size.", "by_other_methods": {"about": "Enthalpy at 298 K, partly from measurement. The gases and the solid's free atoms are in each method, in Gaussians, with rev-vdW-DF2's vibrations. The atoms condense by their elements' measured enthalpies of sublimation (CRC Handbook, 2000), and a compound forms from its elements in rev-vdW-DF2. It has no spin–orbit coupling, whose lowering of a heavy atom would put deposition further downhill. No rate or simulation uses it. Against the tabulated enthalpies of 12 reductions of gaseous halides and oxides by H₂, the mean absolute error was 0.46 eV (20% of the mean size) in ωB97M-V, 0.55 (23%) in ωB97M(2) and 0.35 (15%) in CCSD(T). So ωB97M-V missed our pass mark (0.5 eV and 15%). On the 26 reactions by which the slabs' methods were checked, the mean absolute error was 0.72 eV (21% of the mean size) in ωB97M-V, 0.85 (25%) in ωB97M(2) and 0.32 (9.4%) in CCSD(T). On the 3 that burn ligands, the mean absolute error was 1.68 eV (2.7% of the mean size) in ωB97M-V, 1.68 (2.7%) in ωB97M(2) and 0.32 (2.1%) in CCSD(T) (on the 1 that gave a value). No scored case had Rh or Ir.", "enthalpy_at_25_°C_eV": {"CCSD(T)": 1.64, "ωB97M-V": 1.5, "ωB97M(2)": 2.29}}}, "doses": [{"dose": "IrH(CO)4", "sum": "IrH(CO)4(g) → Ir(s) + 4 CO(g) + 1/2 H2(g)", "steps": [{"step": "IrH(CO)4(g) → IrH(CO)2* + 2 CO*", "note": "No minimum was found for IrH(CO)4*, whose pieces stand for it.", "rev-vdW-DF2": [-4.91, 0.0, 3.7, 3.6, 3.6], "r²SCAN+rVV10": [-5.63, 0.0, 3.7, 3.6, 3.6], "optB88-vdW": [-4.89, 0.0, 3.7, 3.6, 3.6], "RPBE": [-3.58, 0.0, 3.7, 3.6, 3.6]}, {"step": "IrH(CO)2* + CO* → IrH(CO)3*", "rev-vdW-DF2": [0.48, 0.5, 7.1, 8.0, 8.7], "r²SCAN+rVV10": [0.54, 0.56, 6.4, 7.5, 8.2], "optB88-vdW": [0.51, 0.51, 7.0, 8.0, 8.6], "RPBE": [0.57, 0.57, 6.4, 7.4, 8.2], "bonds_at_the_saddle": "Ir–C 2.43 Å", "log10_prefactor": 12.4}, {"step": "IrH(CO)3* → Ir(CO)3* + H*", "rev-vdW-DF2": [-0.15, 0.12, 12.3, 12.5, 12.7], "r²SCAN+rVV10": [-0.14, 0.14, 12.1, 12.3, 12.5], "optB88-vdW": [-0.17, 0.12, 12.3, 12.5, 12.6], "RPBE": [-0.15, 0.12, 12.3, 12.5, 12.7], "bonds_at_the_saddle": "Ir–H 2.63 Å", "log10_prefactor": 13.6}, {"step": "Ir(CO)3* → Ir(CO)2* + CO*", "rev-vdW-DF2": [-0.28, 0.08, 12.1, 12.2, 12.3], "r²SCAN+rVV10": [-0.33, 0.08, 12.0, 12.2, 12.3], "optB88-vdW": [-0.31, 0.05, 12.4, 12.5, 12.6], "RPBE": [-0.39, 0.05, 12.4, 12.5, 12.6], "bonds_at_the_saddle": "Ir–C 2.45 Å", "log10_prefactor": 12.9}, {"step": "Ir(CO)2* → Ir(CO)* + CO*", "rev-vdW-DF2": [-0.04, 0.29, 9.3, 9.8, 10.2], "r²SCAN+rVV10": [-0.11, 0.22, 10.0, 10.4, 10.7], "optB88-vdW": [-0.03, 0.3, 9.2, 9.7, 10.1], "RPBE": [0.04, 0.43, 7.8, 8.6, 9.2], "bonds_at_the_saddle": "Ir–C 2.98 Å", "log10_prefactor": 12.4}, {"step": "Ir(CO)* → Ir* + CO*", "rev-vdW-DF2": [0.11, 0.48, 7.4, 8.2, 8.8], "r²SCAN+rVV10": [0.08, 0.45, 7.6, 8.4, 9.0], "optB88-vdW": [0.12, 0.52, 6.9, 7.9, 8.5], "RPBE": [0.26, 0.73, 4.7, 6.0, 7.0], "bonds_at_the_saddle": "Ir–C 2.27 Å", "log10_prefactor": 12.4}, {"step": "CO* → CO(g)", "times": "4", "rev-vdW-DF2": [2.18, 2.18, -6.5, -2.7, 0.0], "r²SCAN+rVV10": [2.43, 2.43, -9.2, -4.8, -1.8], "optB88-vdW": [2.13, 2.13, -6.0, -2.3, 0.4], "RPBE": [1.8, 1.8, -2.5, 0.7, 2.9], "log10_prefactor": 16.5}, {"step": "2 H* → H2*", "times": "1/2", "rev-vdW-DF2": [0.96, 1.01, 4.0, 6.0, 7.3], "r²SCAN+rVV10": [1.18, 1.19, 2.2, 4.4, 6.0], "optB88-vdW": [0.88, 0.95, 4.7, 6.5, 7.8], "RPBE": [0.77, 0.93, 4.9, 6.7, 7.9], "bonds_at_the_saddle": "H–H 0.76 Å", "log10_prefactor": 14.9}, {"step": "H2* → H2(g)", "times": "1/2", "rev-vdW-DF2": [0.05, 0.05, 11.1, 11.0, 11.0], "r²SCAN+rVV10": [0.06, 0.06, 11.0, 10.9, 10.9], "optB88-vdW": [0.06, 0.06, 11.0, 10.9, 10.9], "RPBE": [-0.02, 0.0, 11.8, 11.6, 11.5], "log10_prefactor": 11.4}, {"step": "Ir* → Ir(s)", "reaction_energy_eV": {"rev-vdW-DF2": -1.83, "r²SCAN+rVV10": -1.93, "optB88-vdW": -1.73, "RPBE": -1.72}}]}]}, "competing_reactions": {"fastest_steps_of_each_reactant_and_ligand": {"HCHO*": [{"step": "HCHO* → HCO* + H*", "rev-vdW-DF2": [-0.62, 0.18, 11.6, 11.8, 12.0], "r²SCAN+rVV10": [-0.71, 0.21, 11.3, 11.6, 11.8], "optB88-vdW": [-0.61, 0.2, 11.4, 11.7, 11.9], "RPBE": [-0.69, 0.14, 12.0, 12.2, 12.3], "bonds_at_the_saddle": "C–H 1.15 Å", "log10_prefactor": 13.5}, {"step": "HCHO* → HCHO(g)", "rev-vdW-DF2": [1.08, 1.08, 7.0, 8.8, 10.0], "r²SCAN+rVV10": [1.33, 1.33, 4.3, 6.6, 8.1], "optB88-vdW": [1.03, 1.03, 7.5, 9.2, 10.4], "RPBE": [0.27, 0.27, 13.0, 13.1, 13.1], "log10_prefactor": 18.3}, {"step": "HCHO* → CH2* + O*", "rev-vdW-DF2": [-0.17, 0.98, 3.4, 5.2, 6.4], "r²SCAN+rVV10": [-0.21, 1.03, 2.9, 4.8, 6.1], "optB88-vdW": [-0.15, 0.95, 3.8, 5.5, 6.6], "RPBE": [-0.14, 0.98, 3.5, 5.2, 6.4], "bonds_at_the_saddle": "C–O 2.16 Å", "log10_prefactor": 13.8}], "CO*": [{"step": "CO* → CO(g)", "values": "as above"}, {"step": "CO* → C* + O*", "rev-vdW-DF2": [1.25, 3.12, -20.5, -14.8, -10.8], "r²SCAN+rVV10": [1.18, 3.24, -21.8, -15.9, -11.8], "optB88-vdW": [1.36, 3.23, -21.7, -15.8, -11.7], "RPBE": [1.66, 3.49, -24.5, -18.1, -13.6], "bonds_at_the_saddle": "C–O 1.82 Å", "log10_prefactor": 12.6}]}, "the_precursor_alone": {"about": "One dose and purge of the precursor on the clean face at 400 °C, in rev-vdW-DF2's simulation.", "gases_given_off_less_taken_up_per_nm2": {"CO(g)": 460000, "IrH(CO)4(g)": -120000, "H2(g)": 58000}, "left_on_each_nm2": {}, "one_of_its_routes": "IrH(CO)4(g) → Ir(s) + 4 CO(g) + 1/2 H2(g)", "steps": [{"step": "IrH(CO)4(g) → IrH(CO)2* + 2 CO*", "values": "as above"}, {"step": "IrH(CO)2* → Ir(CO)2* + H*", "rev-vdW-DF2": [0.05, 0.18, 10.9, 11.2, 11.4], "r²SCAN+rVV10": [0.06, 0.18, 10.9, 11.1, 11.4], "optB88-vdW": [0.02, 0.2, 10.7, 11.0, 11.2], "RPBE": [0.03, 0.31, 9.5, 10.0, 10.4], "bonds_at_the_saddle": "Ir–H 2.36 Å", "log10_prefactor": 12.8}, {"step": "Ir(CO)2* → Ir(CO)* + CO*", "values": "as above"}, {"step": "Ir(CO)* → Ir* + CO*", "values": "as above"}, {"step": "CO* → CO(g)", "times": "4", "values": "as above"}, {"step": "2 H* → H2*", "times": "1/2", "values": "as above"}, {"step": "H2* → H2(g)", "times": "1/2", "values": "as above"}, {"step": "Ir* → Ir(s)", "values": "as above"}]}, "by_thermodynamics": {"about": "Each reactant's most favourable overall reaction by itself or with the film, whatever its rate, among the calculated solids and this network's gases, by rev-vdW-DF2's free energy at 300 °C.", "IrH(CO)4": {"reaction": "IrH(CO)4(g) → Ir(s) + 7/4 C(s) + 2 CO2(g) + 1/4 CH4(g)", "electronic energy, and free energy at 200, 300 and 400 °C with each gas at 1 bar, in eV": {"rev-vdW-DF2": [-2.73, -2.99, -3.06, -3.13], "r²SCAN+rVV10": [-2.81, -3.07, -3.14, -3.21], "optB88-vdW": [-2.6, -2.86, -2.94, -3.01], "RPBE": [-2.0, -2.26, -2.33, -2.4]}, "agreement": "The functionals agree on the sign at 300 °C, where they differ by up to 0.81 eV, or 28% of its mean size."}, "HCHO": {"reaction": "HCHO(g) → 1/2 CO2(g) + 1/2 CH4(g)", "electronic energy, and free energy at 200, 300 and 400 °C with each gas at 1 bar, in eV": {"rev-vdW-DF2": [-1.35, -1.21, -1.19, -1.17], "r²SCAN+rVV10": [-1.45, -1.31, -1.29, -1.28], "optB88-vdW": [-1.33, -1.19, -1.17, -1.15], "RPBE": [-1.36, -1.22, -1.21, -1.19]}, "agreement": "The functionals agree on the sign at 300 °C, where they differ by up to 0.12 eV, or 10% of its mean size."}}, "decomposition_in_the_gas": {"method": "Single points in Gaussian bases in our DFT code, on PBE0-D3(BJ) structures, for the single steps that a search with the learned potential OrbMol-v2 found likeliest. Saddles have transition-state theory's rates, and bonds that break without one a ceiling, from rejoining at every collision. The rates are for 10 Pa of the vapour in 100 Pa of N2, and are forward ones alone, so less is lost where the products rejoin. Surfaces, chains and routes of several steps aren't counted, and can be far faster. Against 5 measured rates of silanes' and aluminium alkyls' eliminations at high pressure, the rates were off by a mean factor of 18.1 in ωB97M-V, 19.8 in PBE0-D3(BJ) and 86.0 in r²SCAN-D4. As free-energy barriers, in ωB97M-V, 8 differences between them of over 0.2 eV (0.68 on average) were 29% off, and 100% had the right sign. So ωB97M-V missed our pass mark (tenfold, with differences under 50% off and 85% right in sign). No transition metal's rate was checked, nor the slowing at low pressure. These rates aren't in the simulation.", "IrH(CO)4": {"fastest_at_400_°C": "IrH(CO)4 → IrH(CO)3 + CO", "log10 of a ceiling on the calculated channels' forward rate per second at 200, 300 and 400 °C": {"ωB97M-V": [4.3, 5.4, 6.0], "PBE0-D3(BJ)": [3.1, 4.5, 5.4], "r²SCAN-D4": [2.6, 4.2, 5.2], "ωB97M(2)": [3.8, 5.0, 5.8], "CCSD(T)": [4.7, 5.6, 6.1]}}, "HCHO": {"fastest_at_400_°C": "HCHO → CO + H2", "log10 of the calculated channels' forward rate per second at 200, 300 and 400 °C": {"ωB97M-V": [-27.2, -20.6, -16.0], "PBE0-D3(BJ)": [-26.6, -20.1, -15.5], "r²SCAN-D4": [-25.1, -18.9, -14.5], "ωB97M(2)": [-28.1, -21.3, -16.5], "CCSD(T)": [-27.1, -20.5, -15.9]}}}}, "simulated_growth": {"about": "Simulated every 25 °C. Growth is the metal's atoms a nm² in the last cycle, and counts from 0.15. It's unlimited, as in chemical vapour deposition, if it's over 30 or if a dose of the precursor by itself still deposits over a quarter as much after 200 to 1,900 s of it, on the shared steps, which lack any traps or routes that this cycle's add. That deposit may then still be changing, by tenfold or more. What one reactant deposits otherwise is named at about that share, and etching is a net loss of the metal. Such rates assume an endless supply of gas. Self-limited growth needn't be saturated, since the cycle may clear the residues that stop a reactant by itself. A window is where growth is self-limited, the metal's share of the deposit is within 9 at.% of the film's, the precursor doesn't go on depositing with its residues, and no foreign solid is named. One is named only if it's favoured at the end of every dose (in unlimited growth, of the precursor's), among the elements and the incomplete set of compounds, nearly all binary, that were calculated. The face also has to hold over one atom a nm² of each of its foreign elements, even if only in whole ligands, so a solid may be favoured within a window too. Of several, the one that gains most for each of its atoms is named, though another may be more stable. All four functionals put every checked deposition from a halide, a carbonyl or RuO4 too far uphill, by about half of its enthalpy's mean size, so a lack of growth, or etching, may be false even where they agree.", "doubt": "The precursor's carbon has no sink in the model's main runs, so any that stays shuts the face, and limits the growth by assumption. A lack of deposition by the precursor alone, or a window's upper end, is therefore no sign that it's stable. In the other limit, if its carbon can also become graphite with no barrier, which may be too easy, the precursor alone first goes on depositing at 75 °C in rev-vdW-DF2. Only bare C atoms and chains become graphite, so any other fragments can jam the face, and delay that by over 100 K.", "rev-vdW-DF2": {"outcomes": {"50 °C": "no growth of Ir", "75 to 650 °C": "unlimited growth, with solid C favoured"}, "°C": [100, 150, 200, 250, 300, 350, 400], "Ir in a cycle": [3.6, 88, 1800, 20000, 120000, 120000, 120000], "Ir from the precursor alone, with no sink for its carbon": [3.6, 88, 1800, 20000, 120000, 120000, 120000], "Ir from the precursor alone, if its residues can form solids, and its carbon graphite, with no barrier": [3.6, 88, 1800, 20000, 120000, 120000, 120000], "C left in broken ligands by its first dose": [0, 0, 0, 0, 0, 0, 0], "at_50_°C_where_the_cycles_give_no_growth": {"left_on_each_nm2": {"CO*": 10, "H*": 2.8}, "most_limiting_step": "CO* → CO(g), in the dose and purge of IrH(CO)4. Its barrier on the bare face is 2.18 eV. Made ten times faster both ways, it raises the growth a few cycles later from 9.8e-06 to 0.091, the most of 11 tried that pile up no residue. Over the last 20 of 200 more cycles the mean growth is 0.09 with that haste, and 9.8e-06 without."}}, "r²SCAN+rVV10": {"outcomes": {"50 °C": "no growth of Ir", "75 °C": "no growth of Ir, with solid C favoured", "100 to 650 °C": "unlimited growth, with solid C favoured"}, "°C": [100, 150, 200, 250, 300, 350, 400], "Ir in a cycle": [0.58, 15, 310, 4200, 34000, 120000, 120000], "Ir from the precursor alone, with no sink for its carbon": [1.9, 15, 310, 4200, 34000, 120000, 120000], "Ir from the precursor alone, if its residues can form solids, and its carbon graphite, with no barrier": [1.9, 15, 310, 4200, 34000, 120000, 120000], "C left in broken ligands by its first dose": [0, 0, 0, 0, 0, 0, 0], "at_75_°C_where_the_cycles_give_no_growth": {"left_on_each_nm2": {"CO*": 11, "H*": 7.0, "COH*": 0.17}, "most_limiting_step": "CO* → CO(g), in the dose and purge of HCHO. Its barrier on the bare face is 2.43 eV. Made ten times faster both ways, it raises the growth a few cycles later from 2.8e-05 to 0.012, the most of 14 tried that pile up no residue. Over the last 20 of 200 more cycles the mean growth is 0.013 with that haste, and 2.8e-05 without."}}, "optB88-vdW": {"outcomes": {"50 °C": "no growth of Ir", "75 to 650 °C": "unlimited growth, with solid C favoured"}, "°C": [100, 150, 200, 250, 300, 350, 400], "Ir in a cycle": [6.1, 160, 3100, 32000, 130000, 120000, 120000], "Ir from the precursor alone, with no sink for its carbon": [6.0, 160, 3100, 32000, 130000, 120000, 120000], "Ir from the precursor alone, if its residues can form solids, and its carbon graphite, with no barrier": [6.0, 160, 3100, 32000, 130000, 120000, 120000], "C left in broken ligands by its first dose": [0, 0, 0, 0, 0, 0, 0], "at_50_°C_where_the_cycles_give_no_growth": {"left_on_each_nm2": {"CO*": 3.6, "Ir(CO)3*": 2.0, "H*": 1.1}, "most_limiting_step": "CO* → CO(g), in the dose and purge of IrH(CO)4. Its barrier on the bare face is 2.13 eV. Made ten times faster both ways, it raises the growth a few cycles later from 0.02 to 0.26, the most of 8 tried that pile up no residue. Over the last 20 of 200 more cycles the mean growth is 0.26 with that haste, and 0.02 without."}}, "RPBE": {"outcomes": {"50 °C": "no growth of Ir", "75 °C": "unlimited growth", "100 to 575 °C": "unlimited growth, with solid C favoured", "600 to 650 °C": "unlimited growth"}, "°C": [100, 150, 200, 250, 300, 350, 400], "Ir in a cycle": [4.6, 110, 2100, 23000, 120000, 120000, 120000], "Ir from the precursor alone, with no sink for its carbon": [3.5, 110, 2100, 23000, 120000, 120000, 120000], "Ir from the precursor alone, if its residues can form solids, and its carbon graphite, with no barrier": [3.5, 110, 2100, 23000, 120000, 120000, 120000], "C left in broken ligands by its first dose": [0, 0, 0, 0, 0, 0, 0], "at_50_°C_where_the_cycles_give_no_growth": {"left_on_each_nm2": {"Ir(CO)2*": 3.7, "H*": 0.11}, "most_limiting_step": "Ir(CO)* → Ir* + CO*, in the dose and purge of IrH(CO)4. Its barrier on the bare face is 0.73 eV. Made ten times faster both ways, it raises the growth a few cycles later from 0.049 to 0.15, the most of 8 tried that pile up no residue. Over the last 20 of 200 more cycles the mean growth is 0.15 with that haste, and 0.049 without. It makes a bare adatom, which real growth may not need."}}, "rev-vdW-DF2, if every adsorbate crowds every other": {"50 °C": "no growth of Ir", "75 to 100 °C": "unlimited growth", "125 to 275 °C": "unlimited growth, with solid C favoured", "300 to 375 °C": "unlimited growth", "400 to 650 °C": "unlimited growth, with solid C favoured"}}, "one_simulated_cycle": {"about": "Cycle 62 of rev-vdW-DF2's simulation at 75 °C, on each nm². Only the largest amounts are given.", "doses": [{"dose": "IrH(CO)4", "gases_given_off_less_taken_up": {"CO(g)": 13, "IrH(CO)4(g)": -3.2, "H2(g)": 1.7}, "left_after_its_purge": {"Ir(CO)3*": 2.5, "CO*": 1.9, "H*": 0.69, "Ir(CO)2*": 0.056}}, {"dose": "HCHO", "gases_given_off_less_taken_up": {"HCHO(g)": -46, "H2(g)": 45, "CO(g)": 36, "IrH(CO)4(g)": 2.5}, "left_after_its_purge": {"CO*": 9.7, "H*": 0.84}}]}, "simulated_window_up_to_400_°C": {"rev-vdW-DF2": "none", "r²SCAN+rVV10": "none", "optB88-vdW": "none", "RPBE": "none", "agreement": "No functional has one.", "rev-vdW-DF2, if every adsorbate crowds every other": "none"}}